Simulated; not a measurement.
{"material": "P4₂/mnm CoGa₃(111) on P-31c Ti₆O(0001)", "family": "joints between two conductors", "design": {"substrate": "Ti6O", "film": "CoGa3", "fit": 1}, "method": "One abrupt interface between two stoichiometric slabs in vacuum, at 0 K, with the film strained to the substrate. Indices are on the axes of each space group's standard setting. Each crystal was relaxed beforehand in r²SCAN+rVV10 in VASP. The learned potential PET-MAD ranked its faces and endings, and with D3 chose the arrangement, and but for magnetic metals and some other magnets set the film's thinning and inner displacements and each slab's far face, which DFT holds as they are. r²SCAN+rVV10 in our DFT code (PAW, 480 eV, dipole correction) relaxed up to 6 Å on each side of the interface, and the same atoms of each slab alone, for up to three pairs of endings. The values are those of the pair with the highest work of separation less the cost of its two cuts, which is the potential's less what the bare slabs gain in DFT.", "check_against_measurements": {"summary": "The works were compared with published values for 30 pairs. The 6 pairs of solid elements, whose values rest on estimated surface energies, were 0.27 J/m² off (root mean square), but the 24 of a metal on a carbide, nitride or boride, mostly measured as liquid drops and then raised by 28% (the median by which the solid metals' calculated surface energies exceed their liquids' measured surface tensions), were 1.3 J/m² too high on average, and their differences hardly beat predicting none (1.15 against 1.26 J/m²). The work functions of 41 faces, nearly all of elements, were 0.31 eV off, and 0.11 eV too low on average. Works between other compounds, and the distance, are unchecked. About a fifth of the library was added after this comparison: most of its magnets, ordered alloys and semimetals, every crystal of over 24 atoms, and those with Pr, Nd or a noble gas.", "properties": {"work of separation": {"bar": "missed, with an error in a change of 1.18 J/m², against a bar of 0.45 and 1.44 for predicting no change", "least_change_taken_as_resolved": "1.45 J/m²"}, "contact potential": {"bar": "missed, with an error in a change of 0.41 eV, against a bar of 0.30 and 0.82 for predicting no change", "least_change_taken_as_resolved": "0.45 eV"}}}, "warnings": ["Nothing tests how far the two crystals would react in time, or whether this interface could be grown. Other faces, endings or oxygen contents can give very different values."], "substrate": {"formula": "Ti6O", "space_group": "P-31c", "lattice_lengths_A": [5.097, 5.097, 9.437], "face": "(0001)", "cells_in_the_ending": 1, "outer_planes_before_relaxing": "Ti₃, Ti₃ at 2.2 Å", "on_the_relaxed_bare_face": "each element's outermost atom lies at a depth of 0.0 Å for Ti and 3.4 Å for O", "bare_work_function_eV": 4.65}, "film": {"formula": "CoGa3", "space_group": "P4_2/mnm", "lattice_lengths_A": [6.161, 6.161, 6.355], "face": "(111)", "cells_in_the_ending": 1, "outer_planes_before_relaxing": "CoGa₂, Co₂Ga₃ at 0.9 Å, Ga at 1.1 Å, CoGa₂ at 1.8 Å", "on_the_relaxed_bare_face": "each element's outermost atom lies at a depth of 0.0 Å for Ga and 0.2 Å for Co", "note": "The lattice lengths are the unstrained crystal's, and the bare levels the strained film's.", "bare_work_function_eV": 4.65}, "fit": "1 cell of CoGa₃(111) on 3 of Ti₆O(0001), with [1-10] along [1-100], in 67.5 Å² and 127 atoms; the film is strained by +1.3% and −0.8% in the plane and −0.1% along its normal", "values": {"work_of_separation_J_per_m2": 3.73, "shortest_distance_across_A": 2.44, "contact_potential_eV": -0.0}, "standard_errors": {"work_of_separation_J_per_m2": 0.05, "contact_potential_eV": 0.12, "shortest_distance_across_A": 0.05}, "definitions": {"work_of_separation_J_per_m2": "The energy to part the interface into two relaxed slabs, with the film still strained.", "shortest_distance_across_A": "The shortest distance between an atom of the substrate and one of the film.", "contact_potential_eV": "The film's work function less the substrate's, on the bare faces that join.", "standard_errors": "Rough allowances for tied endings, a field in a slab, charge in r²SCAN's bands or a semimetal's gap on the k-mesh. They aren't statistical, and leave out the method's own error."}, "search": ["the learned potential PET-MAD, with D3's dispersion, relaxed 126 placings of 6 pairs of endings, and has a work of separation of 3.91 J/m² for this one", "Ti₆O ends, before relaxing and in one cell of its face, in Ti₃, Ti₃ at 2.2 Å", "CoGa₃ ends, before relaxing and in one cell of its face, in CoGa₂, Co₂Ga₃ at 0.9 Å, Ga at 1.1 Å, CoGa₂ at 1.8 Å"], "other_endings": ["in the same DFT with CoGa₃ ending in Ga₃, Ga at 0.3 Å, CoGa₂ at 1.1 Å, Co₂Ga₃ at 1.9 Å, which ranks 0.09 J/m² behind: contact potential −0.25 eV and work of separation 3.63 J/m², with a bare work function of 4.40 eV for CoGa₃ and Ga–Ti nearest across (its joined cell's furthest atom, of Ga, moved 1.15 Å)", "in the same DFT with CoGa₃ ending in Ga₂, CoGa₂ at 1.0 Å, Co₂Ga₃ at 1.8 Å, Ga at 2.0 Å (the cut goes through a plane of Ga₄, and leaves it partly filled, with Ga₂), which ranks 0.16 J/m² behind: contact potential −0.12 eV and work of separation 3.65 J/m², with a bare work function of 4.53 eV for CoGa₃ and Co–Ti nearest across (its joined cell's furthest atom, of Ga, moved 2.03 Å; less sure, for a rearranged joined cell and a rearranged bare slab)", "another pair of endings ties with the first, in this ranking or in the potential's alone, so its values could have come first"], "bonding": "shortest distance across 2.44 Å (Co–Ti, the film's atom first); contacts within 1.17 times their covalent radii and 0.7 Å of both atoms' shortest: Co–Ti 14.8 per nm² at 2.44–3.28 Å, Ga–Ti 34.1 per nm² at 2.63–3.30 Å", "structure": {"cell_A": [[0.0, 8.829, 0.0], [-7.646, -4.414, 0.0], [0.0, 0.0, 43.2]], "symbols": "O Ti Ti Ti Ti Ti Ti O Ti Ti Ti Ti Ti Ti O Ti Ti Ti Ti Ti Ti O Ti Ti Ti Ti Ti Ti O Ti Ti Ti Ti Ti Ti O Ti Ti Ti Ti Ti Ti O Ti Ti Ti Ti Ti Ti O Ti Ti Ti Ti Ti Ti O Ti Ti Ti Ti Ti Ti Ga Ga Ga Ga Ga Ga Co Ga Co Co Ga Ga Ga Co Ga Ga Ga Ga Ga Ga Ga Ga Co Ga Co Co Ga Ga Ga Co Ga Ga Ga Ga Ga Ga Ga Ga Co Ga Co Co Ga Ga Ga Co Ga Ga Ga Ga Ga Ga Ga Ga Co Ga Co Co Ga Ga Ga Co Ga Ga", "substrate_atoms": 63, "positions_from_the_learned_potential_A": [[-2.55, 1.47, 7.59], [-1.73, 2.89, 8.59], [-1.73, 0.05, 8.59], [-4.2, 1.46, 8.59], [-5.94, 1.48, 10.82], [-5.94, 4.4, 10.82], [-3.42, 2.94, 10.82], [-5.1, 2.94, 12.03], [-4.26, 1.48, 13.27], [-4.25, 4.4, 13.27], [-6.78, 2.95, 13.27], [-3.37, 2.95, 15.56], [-3.41, 0.03, 15.52], [-0.87, 1.48, 15.52], [-2.54, 1.5, 16.75], [-1.66, 2.91, 18.02], [-1.75, -0.01, 17.87], [-4.18, 1.55, 18.04], [-5.86, 1.44, 20.33], [-5.85, 4.42, 20.32], [-3.26, 2.97, 20.66], [-5.1, 5.88, 7.59], [-4.28, -1.52, 8.59], [-4.28, 4.46, 8.59], [-6.74, -2.95, 8.59], [-0.84, 1.48, 10.82], [-0.84, 4.4, 10.82], [-5.97, -1.47, 10.82], [-0.0, 2.94, 12.03], [-6.81, -2.93, 13.27], [-6.8, -0.02, 13.27], [-1.68, 2.95, 13.27], [-5.96, -1.5, 15.54], [-5.93, 4.43, 15.54], [-3.43, 5.9, 15.53], [-5.11, 5.86, 16.77], [-4.34, -1.46, 17.94], [-4.21, 4.42, 18.04], [-6.77, -3.02, 18.02], [-0.89, 1.33, 20.18], [-0.88, 4.57, 20.18], [-6.2, -1.48, 20.34], [-0.0, 5.88, 7.59], [-6.83, 2.89, 8.59], [-6.82, 0.05, 8.59], [-1.65, 5.88, 8.59], [-3.39, 5.9, 10.82], [-3.39, -0.02, 10.82], [-0.87, 7.35, 10.82], [-2.55, -1.47, 12.03], [-1.71, 5.9, 13.27], [-1.7, -0.02, 13.27], [-4.23, -1.46, 13.27], [-0.81, 7.35, 15.51], [-0.83, 4.43, 15.52], [-5.95, 1.45, 15.52], [-7.61, 1.47, 16.73], [-6.74, 2.92, 17.95], [-6.79, 0.06, 18.02], [-1.71, 5.89, 17.86], [-3.43, 6.0, 20.11], [-3.43, -0.06, 20.11], [-0.76, 7.38, 19.97], [-5.91, -1.44, 35.61], [-7.21, 0.77, 35.29], [-7.21, -3.66, 35.3], [-0.63, 7.39, 34.95], [-4.76, 4.32, 34.25], [-4.76, 1.63, 34.23], [-2.85, 2.97, 34.01], [-0.5, 2.97, 33.78], [-6.07, -0.12, 33.33], [-6.07, -2.77, 33.33], [-2.2, 5.22, 33.75], [-2.2, 0.72, 33.75], [-4.06, -1.44, 33.36], [-1.77, 7.38, 32.81], [-7.41, 1.6, 32.48], [-7.41, 4.34, 32.48], [-3.16, 2.96, 31.78], [-4.82, 5.21, 31.6], [-4.83, 0.72, 31.59], [-6.64, -1.45, 31.45], [-2.28, -0.08, 30.86], [-2.28, 6.02, 30.85], [-0.27, 7.39, 30.51], [-5.63, 2.98, 30.04], [-3.62, 4.34, 29.83], [-3.63, 1.6, 29.82], [-7.45, -3.65, 29.82], [-7.44, 0.76, 29.82], [-1.62, 2.96, 29.61], [-6.98, -1.45, 29.15], [-4.96, -2.79, 28.9], [-4.94, -0.13, 28.91], [-0.67, 7.37, 28.2], [-2.4, 0.76, 28.03], [-2.4, 5.17, 28.03], [-4.14, 2.98, 27.86], [-7.49, -0.1, 27.16], [-7.51, -2.75, 27.14], [-5.46, -1.44, 26.91], [-3.18, -1.44, 26.53], [-1.19, -0.07, 26.27], [-1.19, 6.01, 26.27], [-5.04, 0.77, 26.18], [-5.05, 5.18, 26.17], [-6.86, 2.97, 25.94], [-4.58, 2.97, 25.54], [-2.56, 1.57, 25.24], [-2.57, 4.37, 25.25], [-5.85, -1.44, 24.58], [-0.02, 5.01, 24.5], [-0.01, 0.92, 24.5], [-1.7, 7.38, 24.32], [-5.02, 4.31, 23.36], [-5.02, 1.63, 23.36], [-3.03, 2.97, 23.41], [-0.79, 2.96, 22.42], [-6.41, -0.13, 22.63], [-6.4, -2.76, 22.63], [-2.6, 5.06, 22.42], [-2.61, 0.89, 22.41], [-4.4, -1.43, 22.35], [-2.11, 7.39, 22.07], [-0.04, 6.15, 22.18], [-0.03, 8.62, 22.19]], "relaxed_positions_A": [[-2.55, 1.47, 7.59], [-1.73, 2.89, 8.59], [-1.73, 0.05, 8.59], [-4.2, 1.46, 8.59], [-5.94, 1.48, 10.82], [-5.94, 4.4, 10.82], [-3.42, 2.94, 10.82], [-5.1, 2.94, 12.03], [-4.26, 1.48, 13.27], [-4.25, 4.4, 13.27], [-6.78, 2.95, 13.27], [-3.37, 2.95, 15.55], [-3.41, 0.03, 15.52], [-0.87, 1.47, 15.5], [-2.54, 1.49, 16.75], [-1.69, 2.92, 18.05], [-1.74, -0.01, 17.88], [-4.18, 1.56, 18.06], [-5.83, 1.48, 20.3], [-5.87, 4.38, 20.27], [-3.27, 2.99, 20.75], [-5.1, 5.88, 7.59], [-4.28, -1.52, 8.59], [-4.28, 4.46, 8.59], [-6.74, -2.95, 8.59], [-0.84, 1.48, 10.82], [-0.84, 4.4, 10.82], [-5.97, -1.47, 10.82], [-0.0, 2.94, 12.03], [-6.81, -2.93, 13.27], [-6.8, -0.02, 13.27], [-1.68, 2.95, 13.27], [-5.95, -1.49, 15.52], [-5.93, 4.43, 15.52], [-3.43, 5.9, 15.52], [-5.11, 5.87, 16.77], [-4.34, -1.48, 17.99], [-4.21, 4.4, 18.03], [-6.77, -3.01, 18.04], [-0.9, 1.32, 20.16], [-0.88, 4.59, 20.16], [-6.2, -1.46, 20.34], [-0.0, 5.88, 7.59], [-6.83, 2.89, 8.59], [-6.82, 0.05, 8.59], [-1.65, 5.88, 8.59], [-3.39, 5.9, 10.82], [-3.39, -0.02, 10.82], [-0.87, 7.35, 10.82], [-2.55, -1.47, 12.03], [-1.71, 5.9, 13.27], [-1.7, -0.02, 13.27], [-4.23, -1.46, 13.27], [-0.82, 7.34, 15.49], [-0.83, 4.42, 15.5], [-5.94, 1.45, 15.51], [-7.63, 1.46, 16.72], [-6.75, 2.91, 17.95], [-6.78, 0.07, 18.04], [-1.71, 5.89, 17.87], [-3.43, 5.95, 20.14], [-3.41, -0.02, 20.12], [-0.79, 7.36, 19.98], [-5.93, -1.44, 35.62], [-7.23, 0.77, 35.3], [-7.23, -3.65, 35.3], [-0.65, 7.39, 34.95], [-4.78, 4.32, 34.25], [-4.78, 1.63, 34.24], [-2.87, 2.98, 34.01], [-0.52, 2.97, 33.78], [-6.09, -0.12, 33.34], [-6.09, -2.76, 33.34], [-2.22, 5.23, 33.75], [-2.22, 0.72, 33.75], [-4.08, -1.44, 33.37], [-1.79, 7.39, 32.82], [-7.43, 1.6, 32.48], [-7.43, 4.34, 32.49], [-3.18, 2.97, 31.78], [-4.84, 5.22, 31.61], [-4.85, 0.72, 31.6], [-6.66, -1.44, 31.45], [-2.3, -0.07, 30.86], [-2.3, 6.03, 30.86], [-0.29, 7.39, 30.51], [-5.65, 2.98, 30.04], [-3.64, 4.34, 29.83], [-3.65, 1.61, 29.82], [-7.47, -3.65, 29.83], [-7.46, 0.77, 29.83], [-1.64, 2.97, 29.61], [-7.0, -1.44, 29.15], [-4.98, -2.78, 28.9], [-4.96, -0.13, 28.91], [-0.69, 7.38, 28.2], [-2.42, 0.77, 28.03], [-2.42, 5.18, 28.03], [-4.16, 2.98, 27.86], [-7.51, -0.09, 27.16], [-7.53, -2.75, 27.14], [-5.49, -1.44, 26.89], [-3.2, -1.44, 26.56], [-1.2, -0.07, 26.27], [-1.21, 6.02, 26.26], [-5.1, 0.77, 26.13], [-5.11, 5.17, 26.13], [-6.89, 2.96, 25.85], [-4.6, 2.97, 25.52], [-2.61, 1.57, 25.28], [-2.61, 4.36, 25.3], [-5.88, -1.44, 24.55], [-0.11, 4.92, 24.47], [-0.09, 1.01, 24.47], [-1.76, 7.39, 24.32], [-4.98, 4.29, 23.19], [-4.98, 1.65, 23.23], [-2.98, 2.98, 23.44], [-0.77, 2.96, 22.38], [-6.39, -0.13, 22.6], [-6.38, -2.75, 22.6], [-2.52, 5.06, 22.45], [-2.54, 0.88, 22.45], [-4.39, -1.43, 22.33], [-2.09, 7.39, 22.04], [0.01, 6.16, 22.2], [-0.01, 8.63, 22.2]], "largest_force_eV_per_A": 0.027}, "run_times": ["structure search with the learned potential PET-MAD and D3 (127 atoms): 550 s on 16 vCPUs (AMD EPYC).", "r²SCAN+rVV10 relaxation of a slab in our DFT code, 7 runs (63 to 127 atoms): 61 to 332 s each on 16 vCPUs (AMD EPYC).", "r²SCAN+rVV10 single point of a slab in our DFT code, 7 runs (63 to 127 atoms): 56 to 294 s each on 16 vCPUs (AMD EPYC)."]}